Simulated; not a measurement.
{"formula": "Ca2Au3Al4Ge", "space_group": "P-4m2", "property": "orbital make-up of the electronic states", "method": {"name": "r²SCAN, with Löwdin's projections of the states", "program": "our DFT code", "known_error": "In our tests on 61 crystals, our DFT code and VASP agreed within 0.05 eV on a centre and 1 point on a share nine times in ten, but another choice of orbitals often changes a share by 10 to 60% of itself, and typically moves a centre by 0.1 eV, or by 0.3 for an early metal's d and 0.7 for a metal's p."}, "notes": ["Our DFT code projects the states on free atoms' orbitals, made orthogonal by Löwdin's method, and our own script averages over energy, so counts and shares are approximate.", "A shell's centre is the mean energy of the middle 80% of its filled states, over all its element's atoms, and its marks are the means around their 10% and 90% points. Its count includes its share of the bonds, so a formally empty shell has one too.", "Energies are from the Fermi level, and states are counted down to −12 eV, or −17 for Al 3p, Ge 4s and Ge 4p. A shell may have gaps between its marks, so its centre is a mean and needn't be a level. Weight in a distant band can pull a mark far out, and the centre too.", "Densities of states are of both spins, and are converged to about 5%, except beside narrow peaks and in dips. Those at the Fermi level are averaged over about 0.1 eV, so beside a steep edge they take in its tail.", "The rest of the states lies in shells that aren't named, such as most elements' outer s, or in no orbital, as between the atoms. Most metals' empty p shells aren't projected on, so their neighbours' counts and shares take in part of that weight.", "The empty d shell of Ca is projected on for the shares, and not for the counts.", "The d shell of Ca is wide enough to take in part of the neighbours' states, so its weight at the Fermi level can be too high.", "These states are calculated without spin–orbit coupling, which would split Au 5d."], "values": {"filled_shells": {"Au 5d": {"electrons_per_atom": 9.6, "centre_eV": -5.6, "lower_mark_eV": -6.5, "upper_mark_eV": -4.4}, "Al 3p": {"electrons_per_atom": 2.5, "centre_eV": -3.33, "lower_mark_eV": -7.7, "upper_mark_eV": -0.5}, "Ge 4s": {"electrons_per_atom": 1.4, "centre_eV": -8.64, "lower_mark_eV": -10.9, "upper_mark_eV": -2.5}, "Ge 4p": {"electrons_per_atom": 3.1, "centre_eV": -3.65, "lower_mark_eV": -7.3, "upper_mark_eV": -1.0}}, "states_at_the_fermi_level_per_eV_per_atom": 0.41, "mean_states_per_eV_per_atom_in_ranges_from_the_fermi_level": {"−1.5 to 0 eV": 0.39, "−0.3 to 0 eV": 0.38, "0 to 0.3 eV": 0.4, "0 to 1.5 eV": 0.3}, "shares_at_the_fermi_level_percent": {"Al 3p": 43, "Ca 3d": 20, "Ge 4p": 7, "Au 5d": 6, "Ge 4s": 2, "the rest": 21}, "states_at_the_fermi_level_per_eV_per_atom_of_its_element": {"Ca 3d": 0.42, "Au 5d": 0.088, "Al 3p": 0.44, "Ge 4s": 0.084, "Ge 4p": 0.3}}, "structure": {"cell": {"a": 4.344, "c": 10.648}, "sites": [["Ca", "2g", 0, 0.5, 0.2489], ["Au", "1a", 0, 0, 0], ["Au", "2g", 0, 0.5, 0.6317], ["Al", "1c", 0.5, 0.5, 0.5], ["Al", "1d", 0, 0, 0.5], ["Al", "2g", 0, 0.5, 0.8649], ["Ge", "1b", 0.5, 0.5, 0]], "relaxed_in": "r²SCAN", "starting_structure": "a calculated one from the Alexandria database"}, "ground_state": {"method": "r²SCAN", "program": "our DFT code", "energy_above_hull_meV_per_atom": 41, "magnetic_order": "none"}, "notes_on_the_results": {"notes": ["Within 1.5 eV of the Fermi level the density of states, per eV and atom and averaged over about 0.1 eV, is highest (0.44) at −0.65 eV. Within 1.5 eV of the Fermi level it is lowest (0.17) at the upper end of that range."]}, "run_times": {"this_property": ["Our DFT code, r²SCAN single point with density of states, 2 runs (10 atoms, 256 k-points, 1,575-point k-mesh for the density of states): 25 to 26 s each on 16 vCPUs (AMD EPYC).", "Of these, the runs added for the analysis of the shells (methods run: r²SCAN) used 6.7 vCPU-minutes.", "Of these, the runs added for the analysis of the Fermi level (methods run: r²SCAN) used 6.9 vCPU-minutes.", "A calculation may also rest on runs that weren't added for it."]}}